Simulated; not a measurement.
{"series": "A molecule breaks one of its bonds on a bare surface (the surface: bare 4H-SiC(11-20))", "what_changes": "the etchant", "about": "These values are gathered from the members' own records, and the series may have further members that aren't given here. A pair of members is compared in the methods that have both. The methods disagree on it if two put it in opposite orders, each by more than any stated margin, and it's otherwise too close to tell if one is within that margin. Signs are counted likewise. A percentage is null where the mean size is within the margin. Agreement between methods doesn't show that they're right.", "quantities": [{"quantity": "the barrier from the lowest earlier minimum on the surface to the saddle, in eV", "methods_and_checks": ["Plane-wave PAW DFT on slabs in the DFT code, with no zero-point terms. A learned potential proposed the structures, r²SCAN+rVV10 converged them, and any other method is a single point on those. This sort of step hasn't been checked against measurements. Where 17 saddles from the same search were set against experiments, mostly for small molecules on silicon and metals, r²SCAN+rVV10's energy from the gas was off by 0.38 eV on average (70% of their mean size), and too low in 16. RPBE has no dispersion term, so can put a state that dispersion binds, as it does a large adsorbed molecule, far too high. The methods' agreement is therefore also counted without it."], "members": [{"member": "Br₂", "note": "Its path leads to Br (on 1 C and 1 Si) + Br (on 1 Si), in a form 1.73 eV above the lowest product found in r²SCAN+rVV10. The barrier to that one wasn't calculated.", "r²SCAN+rVV10": 0.0, "HSE06-D3(BJ)": -0.01, "rev-vdW-DF2": 0.0, "RPBE": 0.02}, {"member": "CCl₄", "note": "Its path leads to CCl₃ (on 1 Si) + Cl (on 1 Si), in a form 2.50 eV above the lowest product found in r²SCAN+rVV10. The barrier to that one wasn't calculated.", "r²SCAN+rVV10": 0.04, "HSE06-D3(BJ)": 0.24, "rev-vdW-DF2": 0.0, "RPBE": 0.02}, {"member": "CF₃I", "note": "Its own record lists a doubt. Its path leads to CF₂ (near the surface, with no covalent bond to it) + F (on 1 Si) + I (on 1 C and 1 Si), in a form 1.75 eV above the lowest product found in r²SCAN+rVV10. The barrier to that one wasn't calculated.", "r²SCAN+rVV10": 0.31, "HSE06-D3(BJ)": 0.46, "rev-vdW-DF2": 0.29, "RPBE": 0.54, "ωB97M-V": 0.43}, {"member": "CF₄", "note": "Its own record lists a doubt.", "r²SCAN+rVV10": 0.85, "HSE06-D3(BJ)": 1.23, "rev-vdW-DF2": 0.78, "RPBE": 0.98}, {"member": "CHF₃", "note": "Its own record lists a doubt. At its highest saddle the molecule is also losing an H, so that isn't the saddle of the named bond's plain splitting. Its path leads to CF₂ (on 1 C and 1 Si) + F (on 1 Si) + H (on 1 C), in a form 0.56 eV above the lowest product found in r²SCAN+rVV10. The barrier to that one wasn't calculated.", "r²SCAN+rVV10": 0.18, "HSE06-D3(BJ)": 0.31, "rev-vdW-DF2": 0.18, "RPBE": 0.25, "ωB97M-V": 0.35}, {"member": "CH₂F₂", "note": "Its own record lists a doubt. ", "r²SCAN+rVV10": 0.44, "HSE06-D3(BJ)": 0.67, "rev-vdW-DF2": 0.38, "RPBE": 0.43}, {"member": "CH₃F", "note": "Its own record lists a doubt. Its path leads to CH₃ (on 1 Si) + F (on 1 Si), in a form 1.06 eV above the lowest product found in r²SCAN+rVV10. The barrier to that one wasn't calculated.", "r²SCAN+rVV10": 0.63, "HSE06-D3(BJ)": 0.94, "rev-vdW-DF2": 0.56, "RPBE": 0.56}, {"member": "COF₂", "note": "A path with no barrier was found."}, {"member": "ClF₃", "note": "A path with no barrier was found."}, {"member": "Cl₂", "note": "Its own record lists a doubt. Its saddle is very loose, or another motion's. Its path leads to 2 Cl (each on 1 Si), in a form 0.52 eV above the lowest product found in r²SCAN+rVV10. The barrier to that one wasn't calculated.", "r²SCAN+rVV10": 0.01, "HSE06-D3(BJ)": 0.06, "rev-vdW-DF2": 0.0, "RPBE": 0.05}, {"member": "F₂", "note": "A path with no barrier was found."}, {"member": "NF₃", "note": "No saddle was found, and the barrier is unknown."}, {"member": "PF₃", "note": "A path with no barrier was found."}, {"member": "SF₄", "note": "A path with no barrier was found."}, {"member": "SF₆", "note": "Its own record lists a doubt.", "r²SCAN+rVV10": 0.2, "HSE06-D3(BJ)": 0.47, "rev-vdW-DF2": 0.06, "RPBE": 0.24}, {"member": "SOCl₂", "note": "A path with no barrier was found."}, {"member": "XeF₂", "note": "A path with no barrier was found."}], "agreement": {"margin": 0.03, "all methods but RPBE": {"on_each_member's_sign": {"agree": 6, "disagree": 0, "too_close_to_tell": 3}, "on_each_pair's_order": {"agree": 31, "disagree": 1, "too_close_to_tell": 4}}, "all methods": {"on_each_member's_sign": {"agree": 6, "disagree": 0, "too_close_to_tell": 3}, "on_each_pair's_order": {"agree": 29, "disagree": 2, "too_close_to_tell": 5}}, "HSE06-D3(BJ) against r²SCAN+rVV10": {"on_each_member's_sign": {"agree": 7, "disagree": 0, "too_close_to_tell": 2}, "on_each_pair's_order": {"agree": 32, "disagree": 0, "too_close_to_tell": 4}, "mean_difference": 0.19, "mean_absolute_difference_as_percent_of_the_mean_size": 65.0, "mean_absolute_difference_in_changes_between_members_as_percent_of_their_mean_size": 43.6}, "rev-vdW-DF2 against r²SCAN+rVV10": {"on_each_member's_sign": {"agree": 6, "disagree": 0, "too_close_to_tell": 3}, "on_each_pair's_order": {"agree": 32, "disagree": 0, "too_close_to_tell": 4}, "mean_difference": -0.0456, "mean_absolute_difference_as_percent_of_the_mean_size": 15.4, "mean_absolute_difference_in_changes_between_members_as_percent_of_their_mean_size": 15.0}, "ωB97M-V against r²SCAN+rVV10": {"on_each_member's_sign": {"agree": 2, "disagree": 0}, "on_each_pair's_order": {"agree": 1, "disagree": 0}, "mean_difference": 0.145, "mean_absolute_difference_as_percent_of_the_mean_size": 59.2, "mean_absolute_difference_in_changes_between_members_as_percent_of_their_mean_size": 38.5}, "RPBE against r²SCAN+rVV10": {"on_each_member's_sign": {"agree": 6, "disagree": 0, "too_close_to_tell": 3}, "on_each_pair's_order": {"agree": 30, "disagree": 1, "too_close_to_tell": 5}, "mean_difference": 0.0478, "mean_absolute_difference_as_percent_of_the_mean_size": 23.7, "mean_absolute_difference_in_changes_between_members_as_percent_of_their_mean_size": 29.6}}}, {"quantity": "the largest rise on the whole way from the reactants to the products, any desorption included, in eV", "methods_and_checks": ["Plane-wave PAW DFT on slabs in the DFT code, with no zero-point terms. A learned potential proposed the structures, r²SCAN+rVV10 converged them, and any other method is a single point on those. This sort of step hasn't been checked against measurements. Where 17 saddles from the same search were set against experiments, mostly for small molecules on silicon and metals, r²SCAN+rVV10's energy from the gas was off by 0.38 eV on average (70% of their mean size), and too low in 16. RPBE has no dispersion term, so can put a state that dispersion binds, as it does a large adsorbed molecule, far too high. The methods' agreement is therefore also counted without it."], "members": [{"member": "Br₂", "note": "Its path leads to Br (on 1 C and 1 Si) + Br (on 1 Si), in a form 1.73 eV above the lowest product found in r²SCAN+rVV10. The barrier to that one wasn't calculated.", "r²SCAN+rVV10": 0.0, "HSE06-D3(BJ)": -0.01, "rev-vdW-DF2": 0.0, "RPBE": 0.02}, {"member": "CCl₄", "note": "Its path leads to CCl₃ (on 1 Si) + Cl (on 1 Si), in a form 2.50 eV above the lowest product found in r²SCAN+rVV10. The barrier to that one wasn't calculated.", "r²SCAN+rVV10": 0.04, "HSE06-D3(BJ)": 0.24, "rev-vdW-DF2": 0.0, "RPBE": 0.2}, {"member": "CF₃I", "note": "Its own record lists a doubt. Its path leads to CF₂ (near the surface, with no covalent bond to it) + F (on 1 Si) + I (on 1 C and 1 Si), in a form 1.75 eV above the lowest product found in r²SCAN+rVV10. The barrier to that one wasn't calculated.", "r²SCAN+rVV10": 0.31, "HSE06-D3(BJ)": 0.46, "rev-vdW-DF2": 0.29, "RPBE": 0.54, "ωB97M-V": 0.43}, {"member": "CF₄", "note": "Its own record lists a doubt.", "r²SCAN+rVV10": 0.85, "HSE06-D3(BJ)": 1.23, "rev-vdW-DF2": 0.78, "RPBE": 1.14}, {"member": "CHF₃", "note": "Its own record lists a doubt. At its highest saddle the molecule is also losing an H, so that isn't the saddle of the named bond's plain splitting. Its path leads to CF₂ (on 1 C and 1 Si) + F (on 1 Si) + H (on 1 C), in a form 0.56 eV above the lowest product found in r²SCAN+rVV10. The barrier to that one wasn't calculated.", "r²SCAN+rVV10": 0.18, "HSE06-D3(BJ)": 0.31, "rev-vdW-DF2": 0.18, "RPBE": 0.4, "ωB97M-V": 0.35}, {"member": "CH₂F₂", "note": "Its own record lists a doubt. ", "r²SCAN+rVV10": 0.44, "HSE06-D3(BJ)": 0.67, "rev-vdW-DF2": 0.38, "RPBE": 0.47}, {"member": "CH₃F", "note": "Its own record lists a doubt. Its path leads to CH₃ (on 1 Si) + F (on 1 Si), in a form 1.06 eV above the lowest product found in r²SCAN+rVV10. The barrier to that one wasn't calculated.", "r²SCAN+rVV10": 0.63, "HSE06-D3(BJ)": 0.94, "rev-vdW-DF2": 0.56, "RPBE": 0.56}, {"member": "COF₂", "note": "No saddle was found. Its own record lists a doubt. DFT also found a path with no barrier, whose end or products lie higher.", "r²SCAN+rVV10": 0.0}, {"member": "ClF₃", "note": "No saddle was found. Its own record lists a doubt.", "r²SCAN+rVV10": 0.0}, {"member": "Cl₂", "note": "Its own record lists a doubt. Its saddle is very loose, or another motion's. Its path leads to 2 Cl (each on 1 Si), in a form 0.52 eV above the lowest product found in r²SCAN+rVV10. The barrier to that one wasn't calculated.", "r²SCAN+rVV10": 0.01, "HSE06-D3(BJ)": 0.06, "rev-vdW-DF2": 0.0, "RPBE": 0.05}, {"member": "F₂", "note": "No saddle was found.", "r²SCAN+rVV10": 0.0}, {"member": "NF₃", "note": "No saddle was found, and the barrier is unknown."}, {"member": "PF₃", "note": "A path with no barrier was found. The rise from the adsorbed complex is unknown."}, {"member": "SF₄", "note": "No saddle was found.", "r²SCAN+rVV10": 0.0}, {"member": "SF₆", "note": "Its own record lists a doubt.", "r²SCAN+rVV10": 0.2, "HSE06-D3(BJ)": 0.47, "rev-vdW-DF2": 0.06, "RPBE": 0.44}, {"member": "SOCl₂", "note": "No saddle was found. Its own record lists a doubt.", "r²SCAN+rVV10": 0.0}, {"member": "XeF₂", "note": "No saddle was found.", "r²SCAN+rVV10": 0.0}], "agreement": {"margin": 0.03, "all methods but RPBE": {"on_each_member's_sign": {"agree": 6, "disagree": 0, "too_close_to_tell": 3}, "on_each_pair's_order": {"agree": 31, "disagree": 1, "too_close_to_tell": 4}}, "all methods": {"on_each_member's_sign": {"agree": 6, "disagree": 0, "too_close_to_tell": 3}, "on_each_pair's_order": {"agree": 28, "disagree": 2, "too_close_to_tell": 6}}, "HSE06-D3(BJ) against r²SCAN+rVV10": {"on_each_member's_sign": {"agree": 7, "disagree": 0, "too_close_to_tell": 2}, "on_each_pair's_order": {"agree": 32, "disagree": 0, "too_close_to_tell": 4}, "mean_difference": 0.19, "mean_absolute_difference_as_percent_of_the_mean_size": 65.0, "mean_absolute_difference_in_changes_between_members_as_percent_of_their_mean_size": 43.6}, "rev-vdW-DF2 against r²SCAN+rVV10": {"on_each_member's_sign": {"agree": 6, "disagree": 0, "too_close_to_tell": 3}, "on_each_pair's_order": {"agree": 32, "disagree": 0, "too_close_to_tell": 4}, "mean_difference": -0.0456, "mean_absolute_difference_as_percent_of_the_mean_size": 15.4, "mean_absolute_difference_in_changes_between_members_as_percent_of_their_mean_size": 15.0}, "ωB97M-V against r²SCAN+rVV10": {"on_each_member's_sign": {"agree": 2, "disagree": 0}, "on_each_pair's_order": {"agree": 1, "disagree": 0}, "mean_difference": 0.145, "mean_absolute_difference_as_percent_of_the_mean_size": 59.2, "mean_absolute_difference_in_changes_between_members_as_percent_of_their_mean_size": 38.5}, "RPBE against r²SCAN+rVV10": {"on_each_member's_sign": {"agree": 7, "disagree": 0, "too_close_to_tell": 2}, "on_each_pair's_order": {"agree": 30, "disagree": 1, "too_close_to_tell": 5}, "mean_difference": 0.129, "mean_absolute_difference_as_percent_of_the_mean_size": 48.9, "mean_absolute_difference_in_changes_between_members_as_percent_of_their_mean_size": 43.3}}}, {"quantity": "the saddle's energy from the gas, in eV", "methods_and_checks": ["Plane-wave PAW DFT on slabs in the DFT code, with no zero-point terms. A learned potential proposed the structures, r²SCAN+rVV10 converged them, and any other method is a single point on those. This sort of step hasn't been checked against measurements. Where 17 saddles from the same search were set against experiments, mostly for small molecules on silicon and metals, r²SCAN+rVV10's energy from the gas was off by 0.38 eV on average (70% of their mean size), and too low in 16. RPBE has no dispersion term, so can put a state that dispersion binds, as it does a large adsorbed molecule, far too high. The methods' agreement is therefore also counted without it."], "members": [{"member": "Br₂", "note": "Its path leads to Br (on 1 C and 1 Si) + Br (on 1 Si), in a form 1.73 eV above the lowest product found in r²SCAN+rVV10. The barrier to that one wasn't calculated.", "r²SCAN+rVV10": -1.41, "HSE06-D3(BJ)": -1.41, "rev-vdW-DF2": -1.41, "RPBE": -0.68}, {"member": "CCl₄", "note": "Its path leads to CCl₃ (on 1 Si) + Cl (on 1 Si), in a form 2.50 eV above the lowest product found in r²SCAN+rVV10. The barrier to that one wasn't calculated.", "r²SCAN+rVV10": -0.82, "HSE06-D3(BJ)": -0.69, "rev-vdW-DF2": -0.83, "RPBE": 0.2}, {"member": "CF₃I", "note": "Its own record lists a doubt. Its path leads to CF₂ (near the surface, with no covalent bond to it) + F (on 1 Si) + I (on 1 C and 1 Si), in a form 1.75 eV above the lowest product found in r²SCAN+rVV10. The barrier to that one wasn't calculated.", "r²SCAN+rVV10": -0.72, "HSE06-D3(BJ)": -0.7, "rev-vdW-DF2": -0.71, "RPBE": 0.27, "ωB97M-V": -0.43}, {"member": "CF₄", "note": "Its own record lists a doubt.", "r²SCAN+rVV10": 0.59, "HSE06-D3(BJ)": 1.02, "rev-vdW-DF2": 0.6, "RPBE": 1.14}, {"member": "CHF₃", "note": "Its own record lists a doubt. At its highest saddle the molecule is also losing an H, so that isn't the saddle of the named bond's plain splitting. Its path leads to CF₂ (on 1 C and 1 Si) + F (on 1 Si) + H (on 1 C), in a form 0.56 eV above the lowest product found in r²SCAN+rVV10. The barrier to that one wasn't calculated.", "r²SCAN+rVV10": -0.28, "HSE06-D3(BJ)": -0.09, "rev-vdW-DF2": -0.17, "RPBE": 0.4, "ωB97M-V": -0.15}, {"member": "CH₂F₂", "note": "Its own record lists a doubt. ", "r²SCAN+rVV10": -0.18, "HSE06-D3(BJ)": 0.1, "rev-vdW-DF2": -0.11, "RPBE": 0.47}, {"member": "CH₃F", "note": "Its own record lists a doubt. Its path leads to CH₃ (on 1 Si) + F (on 1 Si), in a form 1.06 eV above the lowest product found in r²SCAN+rVV10. The barrier to that one wasn't calculated.", "r²SCAN+rVV10": -0.17, "HSE06-D3(BJ)": 0.2, "rev-vdW-DF2": -0.1, "RPBE": 0.45}, {"member": "COF₂", "note": "A path with no barrier was found."}, {"member": "ClF₃", "note": "A path with no barrier was found."}, {"member": "Cl₂", "note": "Its own record lists a doubt. Its saddle is very loose, or another motion's. Its path leads to 2 Cl (each on 1 Si), in a form 0.52 eV above the lowest product found in r²SCAN+rVV10. The barrier to that one wasn't calculated.", "r²SCAN+rVV10": -0.7, "HSE06-D3(BJ)": -0.54, "rev-vdW-DF2": -0.71, "RPBE": -0.13}, {"member": "F₂", "note": "A path with no barrier was found."}, {"member": "NF₃", "note": "No saddle was found, and the barrier is unknown."}, {"member": "PF₃", "note": "A path with no barrier was found."}, {"member": "SF₄", "note": "A path with no barrier was found."}, {"member": "SF₆", "note": "Its own record lists a doubt.", "r²SCAN+rVV10": -0.1, "HSE06-D3(BJ)": 0.16, "rev-vdW-DF2": -0.17, "RPBE": 0.44}, {"member": "SOCl₂", "note": "A path with no barrier was found."}, {"member": "XeF₂", "note": "A path with no barrier was found."}], "agreement": {"margin": 0.03, "all methods but RPBE": {"on_each_member's_sign": {"agree": 6, "disagree": 3}, "on_each_pair's_order": {"agree": 30, "disagree": 2, "too_close_to_tell": 4}}, "all methods": {"on_each_member's_sign": {"agree": 3, "disagree": 6}, "on_each_pair's_order": {"agree": 29, "disagree": 4, "too_close_to_tell": 3}}, "HSE06-D3(BJ) against r²SCAN+rVV10": {"on_each_member's_sign": {"agree": 6, "disagree": 3}, "on_each_pair's_order": {"agree": 32, "disagree": 1, "too_close_to_tell": 3}, "mean_difference": 0.204, "mean_absolute_difference_as_percent_of_the_mean_size": 37.0, "mean_absolute_difference_in_changes_between_members_as_percent_of_their_mean_size": 26.9}, "rev-vdW-DF2 against r²SCAN+rVV10": {"on_each_member's_sign": {"agree": 9, "disagree": 0}, "on_each_pair's_order": {"agree": 31, "disagree": 2, "too_close_to_tell": 3}, "mean_difference": 0.02, "mean_absolute_difference_as_percent_of_the_mean_size": 7.2, "mean_absolute_difference_in_changes_between_members_as_percent_of_their_mean_size": 9.6}, "ωB97M-V against r²SCAN+rVV10": {"on_each_member's_sign": {"agree": 2, "disagree": 0}, "on_each_pair's_order": {"agree": 1, "disagree": 0}, "mean_difference": 0.21, "mean_absolute_difference_as_percent_of_the_mean_size": 42.0, "mean_absolute_difference_in_changes_between_members_as_percent_of_their_mean_size": 36.4}, "RPBE against r²SCAN+rVV10": {"on_each_member's_sign": {"agree": 3, "disagree": 6}, "on_each_pair's_order": {"agree": 31, "disagree": 1, "too_close_to_tell": 4}, "mean_difference": 0.706, "mean_absolute_difference_as_percent_of_the_mean_size": 127.8, "mean_absolute_difference_in_changes_between_members_as_percent_of_their_mean_size": 30.7}}}, {"quantity": "the adsorption energy, in eV", "methods_and_checks": ["Plane-wave PAW DFT on slabs in the DFT code, with no zero-point terms. A learned potential proposed the structures, r²SCAN+rVV10 converged them, and any other method is a single point on those. This sort of step hasn't been checked against measurements. Where 17 saddles from the same search were set against experiments, mostly for small molecules on silicon and metals, r²SCAN+rVV10's energy from the gas was off by 0.38 eV on average (70% of their mean size), and too low in 16. RPBE has no dispersion term, so can put a state that dispersion binds, as it does a large adsorbed molecule, far too high. The methods' agreement is therefore also counted without it."], "members": [{"member": "Br₂", "note": "The gas is whole there, but already has a chemical bond to the surface.", "r²SCAN+rVV10": -1.41, "HSE06-D3(BJ)": -1.4, "rev-vdW-DF2": -1.41, "RPBE": -0.7}, {"member": "CCl₄", "r²SCAN+rVV10": -0.87, "HSE06-D3(BJ)": -0.93, "rev-vdW-DF2": -0.84, "RPBE": 0.18}, {"member": "CF₃I", "note": "Its own record lists a doubt.", "r²SCAN+rVV10": -1.03, "HSE06-D3(BJ)": -1.16, "rev-vdW-DF2": -1.0, "RPBE": -0.28, "ωB97M-V": -0.86}, {"member": "CF₄", "note": "Its own record lists a doubt.", "r²SCAN+rVV10": -0.26, "HSE06-D3(BJ)": -0.21, "rev-vdW-DF2": -0.19, "RPBE": 0.16}, {"member": "CHF₃", "note": "Its own record lists a doubt. At its highest saddle the molecule is also losing an H, so that isn't the saddle of the named bond's plain splitting.", "r²SCAN+rVV10": -0.46, "HSE06-D3(BJ)": -0.4, "rev-vdW-DF2": -0.35, "RPBE": 0.16, "ωB97M-V": -0.5}, {"member": "CH₂F₂", "note": "Its own record lists a doubt. ", "r²SCAN+rVV10": -0.62, "HSE06-D3(BJ)": -0.57, "rev-vdW-DF2": -0.49, "RPBE": 0.04}, {"member": "CH₃F", "note": "Its own record lists a doubt.", "r²SCAN+rVV10": -0.81, "HSE06-D3(BJ)": -0.74, "rev-vdW-DF2": -0.66, "RPBE": -0.11}, {"member": "COF₂", "note": "Its own record lists a doubt.", "r²SCAN+rVV10": -0.38, "HSE06-D3(BJ)": -0.34, "rev-vdW-DF2": -0.3, "RPBE": 0.14}, {"member": "Cl₂", "note": "Its own record lists a doubt. The gas is whole there, but already has a chemical bond to the surface.", "r²SCAN+rVV10": -0.71, "HSE06-D3(BJ)": -0.6, "rev-vdW-DF2": -0.71, "RPBE": -0.18}, {"member": "NF₃", "note": "Its own record lists a doubt.", "r²SCAN+rVV10": -0.43, "HSE06-D3(BJ)": -0.38, "rev-vdW-DF2": -0.29, "RPBE": 0.22}, {"member": "PF₃", "r²SCAN+rVV10": -0.85, "HSE06-D3(BJ)": -0.9, "rev-vdW-DF2": -0.6, "RPBE": -0.04, "ωB97M-V": -0.7}, {"member": "SF₆", "note": "Its own record lists a doubt.", "r²SCAN+rVV10": -0.3, "HSE06-D3(BJ)": -0.3, "rev-vdW-DF2": -0.23, "RPBE": 0.2}], "agreement": {"margin": 0.03, "all methods but RPBE": {"on_each_member's_sign": {"agree": 12, "disagree": 0}, "on_each_pair's_order": {"agree": 59, "disagree": 3, "too_close_to_tell": 4}}, "all methods": {"on_each_member's_sign": {"agree": 5, "disagree": 7}, "on_each_pair's_order": {"agree": 46, "disagree": 11, "too_close_to_tell": 9}}, "HSE06-D3(BJ) against r²SCAN+rVV10": {"on_each_member's_sign": {"agree": 12, "disagree": 0}, "on_each_pair's_order": {"agree": 63, "disagree": 0, "too_close_to_tell": 3}, "mean_difference": 0.0167, "mean_absolute_difference_as_percent_of_the_mean_size": 8.4, "mean_absolute_difference_in_changes_between_members_as_percent_of_their_mean_size": 19.2}, "rev-vdW-DF2 against r²SCAN+rVV10": {"on_each_member's_sign": {"agree": 12, "disagree": 0}, "on_each_pair's_order": {"agree": 60, "disagree": 3, "too_close_to_tell": 3}, "mean_difference": 0.0883, "mean_absolute_difference_as_percent_of_the_mean_size": 13.0, "mean_absolute_difference_in_changes_between_members_as_percent_of_their_mean_size": 21.2}, "ωB97M-V against r²SCAN+rVV10": {"on_each_member's_sign": {"agree": 3, "disagree": 0}, "on_each_pair's_order": {"agree": 3, "disagree": 0}, "mean_difference": 0.0933, "mean_absolute_difference_as_percent_of_the_mean_size": 15.4, "mean_absolute_difference_in_changes_between_members_as_percent_of_their_mean_size": 36.8}, "RPBE against r²SCAN+rVV10": {"on_each_member's_sign": {"agree": 5, "disagree": 7}, "on_each_pair's_order": {"agree": 47, "disagree": 10, "too_close_to_tell": 9}, "mean_difference": 0.66, "mean_absolute_difference_as_percent_of_the_mean_size": 97.4, "mean_absolute_difference_in_changes_between_members_as_percent_of_their_mean_size": 48.2}}}, {"quantity": "the reaction energy, in eV"}]}